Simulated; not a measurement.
{"formula": "Cs3AuS2", "space_group": "R-3c", "property": "Mössbauer parameters", "of": {"nucleus": "197Au"}, "method": {"name": "r²SCAN+rVV10", "program": "dft", "known_error": "Those of linear gold(I) were 11 to 38% too small, and those of square-planar gold(III) up to 1.9 mm/s off, most of all where the measured one is near zero."}, "notes": ["Spin–orbit coupling is left out, which can move the gradients at and beside Au. In our tests it moved some heavy elements' by next to nothing, and Bi's in Bi₂Se₃ by over half.", "The line was fitted to shifts from −1.47 to +2.45 mm/s, so one outside that range may be further off.", "The remaining notes are on the crystal's structure and ground state.", "The gap in r²SCAN+rVV10 is typically 20 to 30% too narrow, by our tests."], "structure": {"cell": {"a": 9.405, "c": 18.465}, "sites": [["Cs", "18e", 0.2822, 0, 0.25], ["Au", "6b", 0, 0, 0], ["S", "12c", 0, 0, 0.1254]], "relaxed_in": "r²SCAN+rVV10", "starting_structure": "a calculated one, made by putting other elements into a structure from the Materials Project or the Crystallography Open Database and relaxing it with the learned potential PET-OMat"}, "values": {"sites": {"Au": {"isomer_shift_mm_per_s": null, "quadrupole_splitting_mm_per_s": -6.45, "Vzz_1e21_V_per_m2": -60.8, "asymmetry": 0, "Vzz_axis": "along c (towards a neighbouring S)"}}}, "ground_state": {"method": "r²SCAN+rVV10", "program": "dft", "energy_above_hull_meV_per_atom": 0, "magnetic_order": "none"}, "notes_on_the_results": {"notes": ["The parameters are for atoms at rest. Velocities are for the γ ray of 77.3 keV. The splitting has the sign of eQVzz, for the ground level's tabulated quadrupole moment Q of +547 mb (Stone, IAEA, INDC(NDS)-0833, 2021).", "At Au the isomer shift comes out as +3.94 mm/s.", "By Löwdin's projections in the DFT code, Au's d orbitals hold 9.62 electrons, and dxy + dx²−y² − (dxz + dyz)/2 − dz² is +0.25, with z along the axis of Vzz. These counts move charge from anions to cations, so they compare only between sites with like neighbours, and to about 0.03 electron. A positive imbalance makes Vzz more positive, but uneven p orbitals, which aren't counted, often outweigh it.", "The isomer shift is against a source in Pt, from the density at the nucleus by a straight line that is fitted to the measured shifts of 12 sites. It misses those by nearly a fifth of their range, so the shift isn't given as a value."]}, "run_times": {"this_property": ["r²SCAN+rVV10 single point with electric field gradients (12 atoms, 80 k-points): 22 s on 4 vCPUs (Intel Xeon).", "r²SCAN+rVV10 single point (12 atoms, 80 k-points): 42 s on 4 vCPUs (Intel Xeon).", "Together these used 4.3 vCPU-minutes."]}}